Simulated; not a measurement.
{"formula": "SrHgBe2F8", "space_group": "C2/m", "property": "refractive index and optical absorption", "method": {"name": "r²SCAN by independent particles, moved to HSE06's gap, without excitons, local fields, phonons or spin–orbit coupling", "program": "dft", "known_error": "In our tests on 54 crystals with direct gaps over 1.2 eV, it missed the refractive index measured below the gap by 3% on average, while Abbe numbers were about a quarter too high, and absorption near the edge was often only half the measured."}, "notes": ["If p, d or f levels of Hg form a band edge, spin–orbit coupling mixes them, which can brighten a weak or forbidden transition, though not one that parity forbids, and can shrink the spread between polarisations.", "The onsets rest on HSE06's gap, which is too narrow in such halides, and leave out excitons, which lower a real edge and so take back part of that error. In our tests on five, that gap lay from 1.5 eV under the measured edge of absorption to 0.3 above it.", "The remaining notes are on the crystal's structure and ground state.", "The gap of a halide in r²SCAN is typically 25 to 35% too narrow, by our tests.", "With spin–orbit coupling a gap in r²SCAN is usually too narrow, so it needn't be nearer the real one than the gap without."], "caution": "Some of these results are doubtful; see the notes after them.", "values": {"refractive_index_at_long_wavelengths": 1.46, "electronic_permittivity": 2.14, "refractive_index_at_589_nm": 1.47, "refractive_index_at_589_nm_by_polarisation": {"along b": 1.46, "at 24° from a": 1.47, "at 27° from c": 1.49}, "birefringence_at_long_wavelengths": 0.03, "birefringence_at_589_nm": 0.032, "abbe_number": 74, "onset_of_direct_absorption_at_1_per_μm_eV": 6.15, "onset_above_band_gap_eV": 0.56, "onset_of_direct_absorption_at_10_per_μm_eV": 7.08, "direct_absorption_at_589_nm_per_μm": 0, "efficiency_of_an_ideal_solar_cell_0.5_μm_thick_by_direct_absorption_percent": 0.0}, "structure": {"cell": {"a": 7.626, "b": 5.334, "c": 7.969, "beta": 92.83}, "sites": [["Sr", "2a", 0, 0, 0], ["Hg", "2c", 0, 0, 0.5], ["Be", "4i", 0.3951, 0, 0.7441], ["F", "4i", 0.2831, 0, 0.5769], ["F", "4i", 0.3062, 0, 0.9146], ["F", "8j", -0.0084, 0.2584, 0.2566]], "relaxed_in": "r²SCAN", "starting_structure": "a calculated one from the Alexandria database"}, "ground_state": {"method": "r²SCAN", "program": "dft", "energy_above_hull_meV_per_atom": 48, "magnetic_order": "none"}, "notes_on_the_results": {"notes": ["Every transition is moved up by 1.46 eV, which makes the least direct gap 5.87 eV, as in HSE06. The band gap in HSE06 is 5.59 eV, and without phonons nothing is absorbed between the two.", "The transition across r²SCAN's least direct gap, at Γ, is forbidden or nearly so: its Kane energy 2|p|²/m is under 0.01 eV. The first transition at that point whose mean Kane energy is 1 eV or more lies 1.45 eV higher.", "Some polarisation reaches 1 per μm at 6.03 eV, and at 6.80 eV all of them do, a spread of 0.77 eV. The first polarisation lies at 15° from a and the last along c, 79° apart.", "Up to 13 eV, the mean ε₂, smoothed by 0.1 eV, has peaks of 1.3 at 7.6 eV, 0.93 at 8.4 eV and 0.80 at 10.4 eV.", "Spin–orbit coupling, which is left out, narrows the least direct gap by 0.15 eV, and may move the onsets by as much."]}, "run_times": {"this_property": ["HSE06 single point (12 atoms, 32 k-points): 9 s on 16 vCPUs (Intel Xeon).", "r²SCAN single point with independent-particle optics (12 atoms, 108 k-points, 86 bands, k·p interpolation between the k-points): 66 s on 4 vCPUs (Intel Xeon).", "r²SCAN single point with independent-particle optics (12 atoms, 108 k-points, 1 k-point for the optics, 26 empty bands): 23 s on 4 vCPUs (Intel Xeon).", "Together these used 8.3 vCPU-minutes."]}}